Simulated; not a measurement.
{"formula": "SiO2", "space_group": "C2/m", "property": "electric field gradients and quadrupole couplings", "method": {"name": "r²SCAN", "program": "dft", "known_error": "In our tests on 74 crystals, 83 quadrupole couplings of various elements lay typically 10% from the measured ones, and within 25% four times in five, though small ones can be far off."}, "notes": ["The gradients are for atoms at rest. Vzz is the tensor's principal value of largest size. A coupling is the size of eQVzz/h, for the isotope's tabulated quadrupole moment Q (Stone, IAEA, INDC(NDS)-0833, 2021). A site's number counts its element's sites in the structure's order.", "The remaining notes are on the crystal's structure and ground state.", "A real form can lie above another if it is made at high pressure or temperature. DFT can also misrank two forms, as r²SCAN puts rutile above anatase, and hcp Co above bcc.", "The gap in r²SCAN is typically 20 to 30% too narrow, by our tests."], "caution": "The crystal's structure or ground state is in some doubt; see the notes after the results.", "values": {"sites": {"Si1": {"Vzz_1e21_V_per_m2": -0.99, "asymmetry": 0.34}, "Si2": {"Vzz_1e21_V_per_m2": -0.54, "asymmetry": 0.77}, "Si3": {"Vzz_1e21_V_per_m2": -1.06, "asymmetry": 0.39}, "O1": {"Vzz_1e21_V_per_m2": 10.2, "asymmetry": 0.03, "Vzz_axis": "towards a neighbouring Si", "isotope": "17O", "quadrupole_coupling_size_MHz": 6.33, "highest_NQR_line_MHz": 1.9}, "O2": {"Vzz_1e21_V_per_m2": 9.9, "asymmetry": 0.03, "Vzz_axis": "towards a neighbouring Si", "isotope": "17O", "quadrupole_coupling_size_MHz": 6.13, "highest_NQR_line_MHz": 1.84}, "O3": {"Vzz_1e21_V_per_m2": 9.19, "asymmetry": 0.24, "Vzz_axis": "along b", "isotope": "17O", "quadrupole_coupling_size_MHz": 5.69, "highest_NQR_line_MHz": 1.69}, "O4": {"Vzz_1e21_V_per_m2": 9.26, "asymmetry": 0.23, "Vzz_axis": "along b", "isotope": "17O", "quadrupole_coupling_size_MHz": 5.73, "highest_NQR_line_MHz": 1.7}, "O5": {"Vzz_1e21_V_per_m2": 9.12, "asymmetry": 0.24, "Vzz_axis": "along a", "isotope": "17O", "quadrupole_coupling_size_MHz": 5.65, "highest_NQR_line_MHz": 1.68}, "O6": {"Vzz_1e21_V_per_m2": 9.36, "asymmetry": 0.14, "Vzz_axis": "at 16° to its shortest bond (to Si)", "isotope": "17O", "quadrupole_coupling_size_MHz": 5.8, "highest_NQR_line_MHz": 1.73}, "O7": {"Vzz_1e21_V_per_m2": 9.2, "asymmetry": 0.24, "Vzz_axis": "at 16° to its shortest bond (to Si)", "isotope": "17O", "quadrupole_coupling_size_MHz": 5.69, "highest_NQR_line_MHz": 1.69}, "O8": {"Vzz_1e21_V_per_m2": 9.43, "asymmetry": 0.13, "Vzz_axis": "at 16° to its shortest bond (to Si)", "isotope": "17O", "quadrupole_coupling_size_MHz": 5.84, "highest_NQR_line_MHz": 1.75}}}, "structure": {"cell": {"a": 10.447, "b": 15.105, "c": 8.938, "beta": 105.59}, "sites": [["Si", "8j", 0.0976, 0.1023, 0.3108], ["Si", "8j", 0.148, 0.2557, 0.1051], ["Si", "8j", 0.1958, 0.1025, 0.6702], ["O", "4e", 0.25, 0.25, 0], ["O", "4g", 0, 0.2745, 0], ["O", "4i", 0.1197, 0, 0.2728], ["O", "4i", 0.2373, 0, 0.7037], ["O", "8j", 0.0591, 0.122, 0.7166], ["O", "8j", 0.1541, 0.163, 0.1961], ["O", "8j", 0.1761, 0.1241, 0.4886], ["O", "8j", 0.1886, 0.3358, 0.228]], "relaxed_in": "r²SCAN", "starting_structure": "a measured one from the Crystallography Open Database"}, "ground_state": {"method": "r²SCAN", "program": "dft", "energy_above_hull_meV_per_atom": 21, "magnetic_order": "none"}, "notes_on_the_results": {"notes": ["By Löwdin's projections, O1's p orbital along the axis of Vzz holds 1.60 electrons, and the two across it 1.83 each on average; O2's p orbital along the axis of Vzz holds 1.59 electrons, and the two across it 1.82 each on average; O8's p orbital along the axis of Vzz holds 1.59 electrons, and the two across it 1.82 each on average. These counts move charge from anions to cations, so they compare only between sites with like neighbours, and to about 0.03 electron. In our tests such counts followed large changes of a gradient, but not always those of about 10%.", "The remaining notes are on the crystal's structure and ground state.", "The crystal lies 21 meV per atom above another structure of this formula, a measured one (COD 9005017) in space group P3_221."]}, "run_times": {"this_property": ["r²SCAN single point with electric field gradients (36 atoms, 64 k-points): 13 s on 16 vCPUs (AMD EPYC).", "r²SCAN single point (36 atoms, 64 k-points): 21 s on 16 vCPUs (AMD EPYC).", "Together these used 9.1 vCPU-minutes."]}}